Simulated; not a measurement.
{"formula": "MgF2", "space_group": "P4_2/mnm", "property": "the elastic constants, and the bulk, shear and Young's moduli", "method": {"name": "small strains, starting from the crystal as relaxed in vdW-DF3-opt2", "program": "VASP 6.6.1", "run_in": "vdW-DF3-opt2", "as_run": ["VASP strained the relaxed crystal, in vdW-DF3-opt2."], "in_general": "The cell is strained slightly along each independent direction, its atoms are relaxed, and the elastic constants are read from the stresses, in the ground state's own method and magnetic order. The moduli are Hill's means for a dense polycrystal at 0 K. They say how a perfect crystal gives at first, and nothing of when it yields or breaks. Our DFT code, VASP or ABINIT gives the forces and stresses, and our own scripts fit the constants to them. Outside our DFT code they also relax the atoms, and they correct VASP's stress for its cutoff."}, "notes": ["VASP strained the relaxed crystal, in vdW-DF3-opt2."], "values": {"bulk_modulus_in_GPa": 98, "shear_modulus_in_GPa": 51, "Young's_modulus_in_GPa": 131}, "structure": {"cell": {"a": 4.649, "c": 3.069}, "sites": [["Mg", "2a", 0, 0, 0], ["F", "4f", 0.303, 0.303, 0]], "relaxed_in": "vdW-DF3-opt2", "starting_structure": "a measured one from the Crystallography Open Database"}, "notes_on_the_results": {"notes": ["Elastic constants in GPa (atoms relaxed under strains of about 1%, x along a and y in the plane of a and b): C₁₁ = 133, C₁₂ = 89.7, C₁₃ = 60.7, C₃₃ = 198, C₄₄ = 53.3, C₆₆ = 95.3.", "A polycrystal, by Hill's mean: bulk modulus 98.1 GPa, shear modulus 51.4 GPa, Young's modulus 131 GPa, Poisson's ratio 0.28."]}, "run_times": {"this_calculation": ["The learned potential PET-OMat, finite-difference Hessian to precondition DFT's relaxation, 4 runs (6 atoms): 9 to 11 s each on 4 vCPUs (AMD EPYC), summing to 39 s.", "VASP, vdW-DF3-opt2 relaxation in a fixed cell for the elastic constants, 4 runs (6 atoms, 300 k-points): from 43 s (2 steps) to 2.8 min (4 steps) on 16 vCPUs (AMD EPYC), summing to 7.3 min.", "Together these used 2.0 vCPU-hours."]}}